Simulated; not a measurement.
{"material": "amorphous Si₉₃Mg₇ oxynitride with 82% N", "family": "silicate glasses and oxynitrides", "design": {"base": "Si", "second": "Mg", "second_percent": 7, "third": null, "third_percent": 0, "fourth": null, "fourth_percent": 0, "nitrogen": 82}, "nominal_atomic_percent": {"Mg": 2.96, "N": 47.38, "O": 10.4, "Si": 39.26}, "method": "One cell of this glass, which learned potentials quenched from the melt and DFT then relaxed. One cell's values scatter about the glass's. Springs kept the hot anions from pairing. So fast a quench leaves more disorder than a real glass has, and the composition may really crystallise or unmix. VASP then calculated the cells in r²SCAN+rVV10 at one k-point, without spin. A learned potential proposes how the ions follow a strain or a field, and directions in which it slides are pinned. That can leave one cell's modulus a fifth too high. The moduli are Voigt's averages, an upper bound. Neighbours are counted within 1.32 times the cation's usual distance to its three nearest anions, and their means are over the cations. The mean bond length averages each kind of bond's median. The formation energy is from the elements' crystals and molecules, with no correction. The electrons' responses are plain r²SCAN's. The spectrum is of independent electrons on a finer mesh, with the empty bands raised by HSE06's shift. Tauc's line is fitted where α is 30,000 to 200,000 per cm, and no gap is given where it ends well below the cells' lowest transitions. The index is at 633 nm, from ε∞ in a finite field, with that spectrum's dispersion.", "check_against_measurements": {"summary": "Against measurements on dense films and bulk glasses of oxides and oxynitrides, this method's mean error, and its root-mean-square error in a change, were: density 1% low and 5% (45 cases); Young's modulus 18% low and 21% (29 cases); index 1% high and 3% (34 cases); dielectric constant κ 3% low and 37% (76 cases); Tauc gap 13% low and 23% (31 cases, and 1 with no value). Over amorphous materials of all sorts, they were 1% high and 2% for 50 bond lengths, and 1% high and 13% for 53 coordination numbers. No formation energy or thermal conductivity was compared.", "properties": {"density": {"bar": "met", "least_change_taken_as_resolved": "12%"}, "Young's modulus": {"bar": "missed, with an error in a change of 21% (23% among films), against a bar of 11% and 64% for predicting no change", "least_change_taken_as_resolved": "26%"}, "refractive index": {"bar": "missed, with an error in a change of 4.1% among films, against a bar of 3.5% and 19% for predicting no change", "least_change_taken_as_resolved": "7%"}, "dielectric constant κ": {"bar": "missed, with an error in a change of 37% (45% among films), against a bar of 15% and 90% for predicting no change", "least_change_taken_as_resolved": "45%"}, "Tauc gap": {"bar": "missed, with an error in a change of 23%, against a bar of 9% and 39% for predicting no change", "least_change_taken_as_resolved": "26%"}, "mean bond length": {"bar": "missed, with an error in a change of 2.7% among films, against a bar of 2% and 22% for predicting no change", "least_change_taken_as_resolved": "4%"}, "mean coordination number": {"bar": "missed, with an error in a change of 13% (15% among films), against a bar of 10% and 69% for predicting no change", "least_change_taken_as_resolved": "17%"}}}, "atoms_in_the_cell": {"Mg": 3, "N": 46, "O": 10, "Si": 38}, "density_g_per_cm3": 2.903, "youngs_modulus_gpa": 209.084, "mean_coordination": 3.976, "mean_bond_length_angstrom": 1.752, "formation_energy_ev_per_atom": -1.326, "bulk_modulus_gpa": 139.098, "shear_modulus_gpa": 83.669, "failures": [], "structure_from_the_learned_potential": {"cubic_cell_side_angstrom": 10.369, "positions_angstrom": {"Mg": [[7.404, 3.878, 7.926], [5.731, 1.924, 9.414], [5.096, 2.515, 2.254]], "N": [[7.306, 1.117, 4.668], [5.487, 9.737, 3.263], [0.585, 9.399, 2.709], [9.488, 1.499, 1.261], [5.129, 4.254, 3.497], [3.648, 1.174, 3.482], [2.751, 4.03, 8.694], [2.338, 10.154, 5.04], [4.849, 0.025, 6.101], [8.546, 3.868, 0.308], [9.376, 6.296, 0.926], [2.737, 9.239, 7.565], [9.37, 9.251, 0.362], [6.698, 1.661, 1.407], [2.341, 1.205, 9.305], [3.164, 8.365, 2.385], [9.205, 4.979, 8.309], [7.123, 6.349, 9.624], [4.982, 0.153, 8.983], [0.938, 4.339, 0.487], [10.278, 0.094, 8.339], [5.528, 8.184, 7.845], [4.604, 7.945, 0.011], [7.926, 1.832, 9.146], [0.191, 2.751, 8.92], [1.547, 1.527, 6.965], [3.924, 0.188, 1.046], [3.766, 2.952, 0.651], [3.96, 2.597, 5.742], [6.797, 3.606, 5.928], [9.183, 2.138, 6.592], [10.137, 3.996, 2.72], [3.42, 5.569, 1.332], [1.254, 7.937, 5.174], [4.258, 8.052, 5.409], [4.554, 5.116, 6.362], [0.846, 2.234, 4.427], [0.983, 6.527, 2.825], [7.13, 8.836, 5.4], [1.632, 1.72, 1.728], [2.385, 3.777, 3.352], [9.906, 10.295, 5.163], [9.088, 6.92, 4.359], [7.768, 6.978, 6.963], [9.66, 7.666, 8.856], [8.255, 9.877, 2.822]], "O": [[6.445, 9.523, 0.783], [3.476, 6.093, 4.08], [5.514, 3.575, 8.43], [7.242, 5.183, 2.057], [4.462, 5.881, 8.914], [0.668, 5.131, 5.126], [7.854, 9.534, 8.13], [6.323, 6.329, 4.627], [5.422, 6.879, 2.366], [1.226, 7.755, 0.549]], "Si": [[1.514, 8.035, 2.143], [4.506, 6.396, 5.294], [4.103, 7.195, 1.452], [0.222, 1.449, 5.806], [5.141, 3.689, 5.433], [1.651, 0.171, 8.102], [6.122, 5.619, 3.082], [4.284, 4.551, 8.005], [6.754, 0.022, 2.129], [9.231, 9.329, 8.994], [7.731, 2.29, 5.672], [9.39, 1.659, 8.292], [3.885, 9.974, 2.638], [4.988, 9.645, 0.031], [7.052, 8.51, 7.193], [5.513, 7.068, 9.208], [8.071, 2.169, 0.497], [3.665, 1.042, 5.297], [2.901, 1.473, 0.516], [2.66, 8.68, 5.881], [0.848, 9.488, 4.431], [0.199, 5.398, 1.801], [7.788, 7.096, 5.26], [0.344, 6.631, 4.476], [2.204, 2.081, 3.289], [4.491, 9.639, 7.678], [8.289, 10.171, 4.521], [1.808, 2.589, 8.362], [9.611, 10.159, 1.788], [7.91, 5.457, 0.596], [10.009, 7.669, 0.156], [0.825, 3.915, 4.082], [5.461, 9.294, 4.933], [3.53, 4.894, 2.983], [2.827, 4.303, 0.163], [9.913, 4.148, 9.566], [8.53, 6.47, 8.392], [0.256, 2.747, 1.536]]}}, "structure_relaxed_by_dft": {"cubic_cell_side_angstrom": 10.361, "positions_angstrom": {"Mg": [[7.401, 3.876, 7.927], [5.748, 1.911, 9.387], [5.087, 2.512, 2.252]], "N": [[7.294, 1.117, 4.68], [5.481, 9.721, 3.263], [0.584, 9.394, 2.704], [9.482, 1.499, 1.264], [5.128, 4.242, 3.506], [3.649, 1.17, 3.489], [2.747, 4.024, 8.687], [2.339, 10.146, 5.042], [4.844, 0.022, 6.106], [8.539, 3.866, 0.309], [9.368, 6.292, 0.916], [2.73, 9.232, 7.566], [9.371, 9.249, 0.354], [6.691, 1.657, 1.404], [2.344, 1.206, 9.303], [3.159, 8.356, 2.382], [9.201, 4.97, 8.294], [7.118, 6.342, 9.607], [4.983, 0.152, 8.976], [0.929, 4.339, 0.483], [10.268, 0.095, 8.323], [5.522, 8.174, 7.838], [4.602, 7.943, 0.009], [7.917, 1.841, 9.134], [0.187, 2.748, 8.916], [1.543, 1.524, 6.968], [3.923, 0.187, 1.05], [3.758, 2.96, 0.661], [3.957, 2.601, 5.753], [6.802, 3.621, 5.915], [9.179, 2.139, 6.579], [10.135, 3.988, 2.718], [3.413, 5.57, 1.327], [1.249, 7.929, 5.168], [4.252, 8.044, 5.412], [4.553, 5.117, 6.361], [0.864, 2.233, 4.431], [0.977, 6.52, 2.828], [7.129, 8.828, 5.393], [1.636, 1.72, 1.724], [2.384, 3.78, 3.355], [9.896, 10.29, 5.156], [9.072, 6.908, 4.336], [7.76, 6.963, 6.95], [9.656, 7.659, 8.84], [8.249, 9.879, 2.822]], "O": [[6.447, 9.517, 0.783], [3.475, 6.08, 4.075], [5.515, 3.574, 8.427], [7.245, 5.179, 2.061], [4.456, 5.872, 8.92], [0.654, 5.123, 5.131], [7.854, 9.522, 8.112], [6.312, 6.33, 4.62], [5.419, 6.861, 2.352], [1.225, 7.744, 0.546]], "Si": [[1.51, 8.027, 2.145], [4.496, 6.395, 5.292], [4.096, 7.191, 1.446], [0.226, 1.445, 5.799], [5.138, 3.691, 5.425], [1.654, 0.17, 8.104], [6.118, 5.607, 3.08], [4.28, 4.545, 7.999], [6.744, 0.024, 2.133], [9.23, 9.322, 8.981], [7.732, 2.302, 5.66], [9.38, 1.66, 8.278], [3.877, 9.96, 2.639], [4.989, 9.64, 0.032], [7.043, 8.496, 7.185], [5.51, 7.064, 9.201], [8.066, 2.169, 0.501], [3.67, 1.045, 5.299], [2.903, 1.472, 0.521], [2.652, 8.675, 5.884], [0.845, 9.483, 4.427], [0.187, 5.395, 1.804], [7.78, 7.089, 5.252], [0.337, 6.623, 4.476], [2.214, 2.084, 3.284], [4.484, 9.628, 7.68], [8.281, 10.164, 4.521], [1.802, 2.584, 8.359], [9.606, 10.154, 1.786], [7.901, 5.457, 0.594], [10.001, 7.664, 0.147], [0.825, 3.911, 4.082], [5.453, 9.284, 4.932], [3.524, 4.889, 2.971], [2.826, 4.308, 0.159], [9.906, 4.146, 9.554], [8.528, 6.462, 8.377], [0.259, 2.745, 1.529]]}}, "run_times": ["melt and quench on the learned potential PET-MAD-S 1.6, 6 runs (97 to 102 atoms): 2,793 to 3,723 s each on 4 vCPUs (AMD EPYC, Intel Xeon).", "r²SCAN+rVV10 relaxation in VASP, 6 runs (97 to 102 atoms): 196 to 398 s each on 16 vCPUs (AMD EPYC, Intel Xeon).", "r²SCAN response to a field in VASP, 4 runs (97 to 102 atoms): 369 to 838 s each on 16 vCPUs (AMD EPYC, Intel Xeon).", "r²SCAN+rVV10 force constants in VASP, 4 runs (97 to 102 atoms): 339 to 424 s each on 16 vCPUs (AMD EPYC, Intel Xeon).", "r²SCAN+rVV10 elastic constants in VASP, 6 runs (97 to 102 atoms): 432 to 867 s each on 16 vCPUs (AMD EPYC, Intel Xeon).", "HSE06 levels in VASP, 4 runs (97 to 102 atoms): 117 to 142 s each on 16 vCPUs (AMD EPYC).", "r²SCAN optical spectrum in VASP, 4 runs (97 to 102 atoms): 222 to 497 s each on 16 vCPUs (AMD EPYC, Intel Xeon)."]}